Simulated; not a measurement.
{"material": "amorphous SiO₂/largely crystalline HfO₂ with an oxide layer of 75% Yb and 25% Be", "family": "dipole layers between amorphous silica and largely crystalline hafnia", "design": {"dopant": "Be", "codopant": "Yb", "share": 75}, "added_cations_1e14_per_cm2": {"Be": 1.81, "Yb": 5.44}, "method": "Learned potentials made this structure. NEP89 quenched the two films, and PET-MAD relaxed them, and then, with every mass set to 25 u, melted the middle of the stack at 5000 K, held it at 3200 K for 4.5 ps, cooled it to 1400 K in 9 ps and then to 100 K, and relaxed it. r²SCAN in VASP at 420 eV (PAW, Γ point, dipole correction) then relaxed it for up to 12 steps, towards 0.12 eV/Å. Atoms tagged 0 stayed where the potentials put them, and those tagged 2 moved as one body. A threshold shift is the vacuum step of a blank, which is the same stack with a layer of HfO₂, less this stack's. The learned potential is poor for open 4f shells, so it melted Lu in place of Yb, and only the DFT relaxation tells the two apart. There Yb is trivalent, with its 4f electrons held in the core, so their levels are left out of the gap. Our DFT code has no PAW file of Eu, Gd or Yb with 4f in the core, so VASP calculated these cells. The undoped ones are our DFT code's.", "check_against_measurements": "This method missed its check: for six elements, differences between mean shifts were 0.32 V off, where 0.25 was allowed and predicting no change gives 0.44. That supports a large change's direction, and not its size. The other quantities are unchecked. No measured shift was compared for Be. No measured shift was compared for Yb.", "limits": "There is no silicon channel, gate metal or fixed charge, and the layer was put at the interface by hand. The potentials have no explicit long-range electrostatics. PET-MAD's energies favour large dipoles more than r²SCAN's do, so it probably exaggerates differences between layers. The slab's free faces can set its gap. The melt's height is fixed by an assumed volume for each oxide, which the added thickness mostly repeats.", "note": "This is one small glass. Its step scatters from glass to glass by 0.6 to 1.2 V, depending on the layer, so only the mean of many is a prediction. A state's shares are of its weight inside VASP's PAW spheres, and another division would give other shares.", "zero_of_the_shifts": "The blank only adds HfO₂ to HfO₂, which should shift nothing, yet its vacuum step lies 0.26 ± 0.05 V from that of the stack with no layer, for an unknown cause. So the zero of these shifts is unsure by about that much, and those from the blank were mostly more negative than the measured ones.", "threshold_shift_of_all_cells_V": {"mean": -0.31, "standard_error": 0.082, "cells": 125, "mean_from_the_stack_with_no_layer": -0.051}, "r2SCAN": {"vacuum_step_hafnia_less_silica_eV": -2.158, "slab_gap_eV": 3.631, "highest_filled_state_shares": {"Si": 0.0, "O": 0.92, "Hf": 0.0, "Yb": 0.06, "Be": 0.01}, "lowest_empty_state_shares": {"Si": 0.0, "O": 0.14, "Hf": 0.86, "Yb": 0.0, "Be": 0.0}, "threshold_shift_V": 0.762, "largest_force_left_eV_per_angstrom": 0.295, "dopants": {"Be": {"effective_coordination_number": 2.96, "oxygen_bond_angstrom": 1.558, "share_of_its_oxygens_on_Si": 0.6, "share_of_its_oxygens_on_Hf": 0.4}, "Yb": {"effective_coordination_number": 4.48, "oxygen_bond_angstrom": 2.154, "share_of_its_oxygens_on_Si": 0.45, "share_of_its_oxygens_on_Hf": 0.5}}, "Si_O_Si_bridges": 40, "oxygens_on_one_Si": 16, "O_O_bonds": 0}, "structure_from_the_learned_potentials": {"cell_angstrom": [10.5, 10.5, 29.0], "elements": "Si O O Si O O O O O O O O O O Si O O O O Si O Si O Si O O O Si O O Si O Si Si O O O O O Si O O Si Si Si Si Si O O O O O O Si Si O O O Si Si Si Si O O O O O O Si Si O O O O Hf O O Hf Hf O O Hf O O O O O Hf Hf O O Hf Hf O O Hf O O O O O Hf O O O Hf Hf Hf O O Hf O O O Hf O O O O O O O O Hf O Hf Hf Hf Hf O O O O O O O O Hf Hf Hf Hf O O O Yb Be O O Yb Be Yb O O O Yb O O O O Yb Yb O O", "tags": "1001111100110100100000001010110110011001000101000001100100111100111110012212212222211111122211212111212122211212122211221122112121112212122211111111111111111111111", "positions_angstrom": [[5.547, 5.494, 10.121], [6.033, 1.217, 6.505], [3.886, 8.082, 8.821], [4.985, 6.958, 14.765], [0.432, 1.844, 11.881], [1.458, 8.305, 17.864], [10.5, 0.751, 9.398], [6.449, 4.142, 10.457], [4.447, 2.524, 8.231], [1.002, 2.716, 5.468], [7.684, 5.462, 15.247], [7.882, 2.653, 11.982], [8.086, 0.843, 8.19], [1.688, 7.833, 10.04], [3.244, 1.565, 8.761], [6.092, 9.52, 8.037], [0.658, 5.191, 12.356], [9.304, 9.105, 8.24], [6.905, 5.936, 6.233], [1.547, 9.244, 6.072], [5.449, 5.414, 8.484], [9.769, 4.477, 8.7], [0.288, 3.91, 7.6], [2.596, 6.413, 6.195], [6.67, 9.06, 12.516], [10.462, 9.365, 5.792], [8.493, 10.096, 10.589], [6.982, 0.121, 7.207], [5.572, 1.4, 17.793], [4.193, 5.311, 10.999], [2.14, 1.703, 6.083], [10.158, 7.447, 11.468], [4.144, 2.096, 17.501], [4.805, 9.402, 9.008], [7.857, 9.764, 6.139], [8.914, 3.443, 9.632], [1.938, 7.865, 12.75], [8.753, 5.523, 8.01], [1.642, 5.239, 5.597], [6.916, 1.911, 13.077], [5.622, 3.816, 6.332], [9.032, 7.354, 6.176], [8.516, 5.862, 6.446], [5.395, 9.956, 12.09], [4.952, 2.414, 6.681], [0.958, 0.934, 10.697], [9.152, 8.893, 6.604], [4.192, 6.049, 6.175], [2.104, 0.169, 5.531], [2.278, 7.878, 5.49], [9.487, 4.816, 5.585], [2.444, 1.501, 10.211], [0.844, 9.895, 11.466], [5.515, 5.344, 6.848], [2.284, 7.912, 8.572], [5.158, 9.663, 10.54], [2.138, 6.531, 7.75], [2.01, 1.713, 7.719], [9.084, 10.459, 9.158], [1.068, 8.296, 11.42], [10.144, 5.805, 11.283], [7.939, 3.822, 10.882], [3.814, 0.082, 8.599], [1.738, 9.137, 7.675], [0.087, 5.359, 9.806], [5.756, 1.023, 12.355], [4.009, 9.588, 12.886], [9.736, 2.919, 14.727], [2.861, 8.86, 13.775], [0.465, 4.179, 6.01], [3.65, 2.209, 5.733], [6.315, 2.95, 14.144], [7.446, 10.027, 23.466], [2.198, 3.016, 23.483], [5.448, 6.644, 17.964], [2.199, 10.021, 23.471], [4.642, 6.513, 23.532], [2.882, 8.026, 19.274], [6.071, 3.016, 21.992], [9.886, 3.02, 23.529], [7.446, 3.023, 23.459], [0.826, 10.021, 21.999], [9.888, 6.523, 23.523], [3.586, 2.841, 18.924], [6.314, 7.823, 14.931], [6.585, 6.613, 19.758], [6.236, 9.996, 19.933], [6.864, 1.318, 19.318], [7.618, 4.55, 19.353], [2.198, 6.523, 23.482], [4.642, 3.011, 23.527], [0.828, 3.022, 22.008], [2.429, 4.575, 19.322], [9.419, 7.89, 19.234], [10.211, 4.771, 21.714], [2.607, 0.982, 19.522], [2.235, 8.269, 21.519], [2.924, 0.974, 17.425], [6.366, 4.793, 17.826], [0.888, 5.221, 14.867], [7.483, 8.27, 21.514], [8.308, 7.937, 15.631], [10.209, 8.272, 21.708], [2.134, 2.78, 14.948], [2.238, 4.773, 21.526], [8.741, 8.271, 23.096], [3.49, 1.264, 23.104], [7.618, 8.57, 19.342], [1.764, 4.871, 17.472], [7.484, 4.779, 21.51], [10.04, 1.425, 19.096], [4.641, 10.013, 23.53], [8.535, 2.694, 19.359], [9.888, 10.021, 23.522], [8.738, 1.271, 23.093], [7.481, 1.272, 21.508], [3.843, 6.029, 19.214], [4.265, 8.18, 17.902], [10.21, 1.274, 21.709], [4.955, 1.264, 21.708], [0.858, 10.486, 19.721], [3.491, 9.846, 19.83], [4.96, 4.767, 21.717], [3.49, 8.263, 23.105], [6.18, 3.12, 19.956], [2.684, 4.455, 15.577], [8.738, 4.771, 23.096], [0.038, 6.738, 18.22], [6.072, 10.017, 21.997], [1.037, 2.85, 19.81], [9.289, 5.099, 18.311], [8.467, 0.083, 18.85], [2.234, 1.276, 21.52], [4.958, 8.265, 21.714], [1.302, 6.368, 19.817], [7.448, 6.522, 23.476], [7.93, 0.83, 13.8], [0.829, 6.522, 22.005], [6.077, 6.517, 22.002], [3.493, 4.764, 23.11], [6.38, 4.052, 15.832], [8.734, 7.922, 13.677], [1.89, 9.769, 14.64], [4.802, 5.829, 15.967], [1.101, 10.006, 16.533], [1.518, 5.758, 13.53], [7.108, 7.898, 17.515], [4.342, 3.265, 16.399], [8.837, 1.35, 15.725], [4.063, 5.46, 12.499], [9.503, 4.652, 16.01], [2.964, 5.143, 13.578], [3.594, 7.784, 14.75], [0.005, 1.3, 17.216], [8.735, 9.765, 12.584], [9.37, 9.662, 15.856], [8.619, 5.218, 11.601], [9.816, 6.864, 16.348], [6.391, 6.748, 10.66], [7.084, 6.931, 12.609], [0.771, 3.181, 13.419], [5.22, 6.166, 13.343], [7.852, 2.999, 16.601]]}, "structure_after_r2SCAN": {"cell_angstrom": [10.5, 10.5, 29.0], "elements": "Si O O Si O O O O O O O O O O Si O O O O Si O Si O Si O O O Si O O Si O Si Si O O O O O Si O O Si Si Si Si Si O O O O O O Si Si O O O Si Si Si Si O O O O O O Si Si O O O O Hf O O Hf Hf O O Hf O O O O O Hf Hf O O Hf Hf O O Hf O O O O O Hf O O O Hf Hf Hf O O Hf O O O Hf O O O O O O O O Hf O Hf Hf Hf Hf O O O O O O O O Hf Hf Hf Hf O O O Yb Be O O Yb Be Yb O O O Yb O O O O Yb Yb O O", "tags": "1001111100110100100000001010110110011001000101000001100100111100111110012212212222211111122211212111212122211212122211221122112121112212122211111111111111111111111", "positions_angstrom": [[5.644, 5.56, 10.09], [6.033, 1.217, 6.505], [3.886, 8.082, 8.821], [5.183, 7.098, 14.731], [0.424, 1.799, 11.9], [1.761, 8.283, 17.738], [10.519, 0.735, 9.393], [6.526, 4.21, 10.484], [4.447, 2.524, 8.231], [1.002, 2.716, 5.468], [7.904, 5.641, 15.14], [7.939, 2.614, 11.937], [8.086, 0.843, 8.19], [1.698, 7.83, 10.042], [3.244, 1.565, 8.761], [6.092, 9.52, 8.037], [0.84, 5.18, 12.308], [9.304, 9.105, 8.24], [6.905, 5.936, 6.233], [1.547, 9.244, 6.072], [5.449, 5.414, 8.484], [9.769, 4.477, 8.7], [0.288, 3.91, 7.6], [2.596, 6.413, 6.195], [6.749, 9.148, 12.511], [10.462, 9.365, 5.792], [8.519, 10.105, 10.587], [6.982, 0.121, 7.207], [5.944, 1.492, 17.666], [4.315, 5.442, 11.0], [2.14, 1.703, 6.083], [10.215, 7.391, 11.482], [4.498, 2.185, 17.407], [4.805, 9.402, 9.008], [7.857, 9.764, 6.139], [8.943, 3.426, 9.623], [2.023, 7.842, 12.737], [8.753, 5.523, 8.01], [1.642, 5.239, 5.597], [6.945, 1.982, 13.067], [5.622, 3.816, 6.332], [9.032, 7.354, 6.176], [8.516, 5.862, 6.446], [5.456, 10.01, 12.07], [4.952, 2.414, 6.681], [0.967, 0.914, 10.695], [9.152, 8.893, 6.604], [4.192, 6.049, 6.175], [2.104, 0.169, 5.531], [2.278, 7.878, 5.49], [9.487, 4.816, 5.585], [2.445, 1.509, 10.22], [0.869, 9.875, 11.475], [5.515, 5.344, 6.848], [2.284, 7.912, 8.572], [5.192, 9.694, 10.53], [2.138, 6.531, 7.75], [2.01, 1.713, 7.719], [9.092, 10.459, 9.146], [1.101, 8.276, 11.433], [10.259, 5.76, 11.279], [8.004, 3.82, 10.888], [3.814, 0.082, 8.599], [1.738, 9.137, 7.675], [0.134, 5.338, 9.783], [5.785, 1.085, 12.358], [4.061, 9.642, 12.849], [10.034, 2.948, 14.644], [2.952, 8.869, 13.733], [0.465, 4.179, 6.01], [3.65, 2.209, 5.733], [6.389, 3.133, 14.038], [7.829, 10.04, 23.32], [2.581, 3.029, 23.337], [5.776, 6.716, 17.88], [2.581, 10.034, 23.325], [5.024, 6.526, 23.386], [3.197, 8.06, 19.136], [6.453, 3.03, 21.846], [10.268, 3.033, 23.383], [7.828, 3.037, 23.313], [1.208, 10.035, 21.853], [10.27, 6.536, 23.377], [3.94, 2.911, 18.846], [6.473, 7.988, 15.002], [6.938, 6.625, 19.653], [6.598, 10.007, 19.801], [7.218, 1.325, 19.199], [7.928, 4.577, 19.2], [2.581, 6.536, 23.336], [5.024, 3.024, 23.381], [1.21, 3.036, 21.862], [2.789, 4.626, 19.222], [9.791, 7.864, 19.101], [10.593, 4.784, 21.568], [2.952, 1.004, 19.361], [2.617, 8.282, 21.374], [3.3, 1.06, 17.328], [6.642, 4.86, 17.718], [1.131, 5.257, 14.81], [7.865, 8.284, 21.368], [8.5, 7.976, 15.558], [10.592, 8.286, 21.562], [2.445, 2.861, 14.866], [2.62, 4.787, 21.38], [9.123, 8.285, 22.95], [3.873, 1.277, 22.959], [8.025, 8.597, 19.243], [2.073, 4.994, 17.405], [7.867, 4.792, 21.364], [10.382, 1.472, 18.997], [5.024, 10.027, 23.384], [8.855, 2.717, 19.15], [10.27, 10.035, 23.376], [9.12, 1.284, 22.948], [7.864, 1.285, 21.362], [4.182, 6.094, 19.131], [4.572, 8.22, 17.779], [10.592, 1.288, 21.564], [5.337, 1.278, 21.562], [1.206, 10.514, 19.572], [3.814, 9.87, 19.691], [5.342, 4.781, 21.571], [3.873, 8.276, 22.959], [6.545, 3.128, 19.826], [2.948, 4.544, 15.491], [9.12, 4.784, 22.951], [0.388, 6.702, 18.06], [6.454, 10.03, 21.851], [1.385, 2.875, 19.688], [9.578, 5.118, 18.141], [8.842, 0.087, 18.787], [2.617, 1.289, 21.374], [5.34, 8.278, 21.568], [1.626, 6.388, 19.709], [7.83, 6.536, 23.33], [7.944, 0.941, 13.86], [1.211, 6.535, 21.859], [6.459, 6.531, 21.856], [3.876, 4.778, 22.964], [6.596, 4.208, 15.713], [8.861, 8.082, 13.604], [1.944, 9.766, 14.573], [5.039, 5.914, 15.892], [1.136, 9.92, 16.448], [1.727, 5.806, 13.461], [7.434, 7.935, 17.46], [4.635, 3.387, 16.331], [9.051, 1.454, 15.659], [4.272, 5.601, 12.482], [9.726, 4.75, 15.843], [3.193, 5.242, 13.534], [3.746, 7.84, 14.709], [0.263, 1.325, 17.111], [8.814, 9.952, 12.585], [9.519, 9.728, 15.79], [8.736, 5.178, 11.627], [10.085, 6.966, 16.241], [6.547, 6.813, 10.544], [7.279, 7.051, 12.457], [1.078, 3.186, 13.334], [5.444, 6.344, 13.288], [8.111, 3.174, 16.394]]}, "run_times": ["melt and quench of 2 cells with the learned potential PET-MAD, 64 runs (163 atoms): 3,358 to 9,322 s each on 4 vCPUs (AMD EPYC).", "r²SCAN relaxation in VASP, 128 runs (163 atoms): 1,114 to 22,033 s each on 16 vCPUs (AMD EPYC, Intel Xeon).", "HSE06 single point in VASP, 4 runs (163 atoms): 1,211 to 2,397 s each on 16 vCPUs (AMD EPYC, Intel Xeon)."]}